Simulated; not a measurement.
{"formula": "Al5Si", "space_group": "P-62m", "property": "Bader charges", "method": {"name": "r²SCAN, with Bader's analysis of the density", "program": "our DFT code", "known_error": "In our tests on over 100 crystals, our DFT code's and VASP's mean charges of an element differed by 0.01 e in the median, and by about 0.3 e at most, in perchlorates, where our DFT code's match a calculation with all the electrons."}, "notes": ["Sites are numbered by element in the order of the structure's list, and are given only where an element's atoms differ by 0.05 e or more.", "A Bader charge is not an oxidation state: in a salt it's usually smaller, and in an alloy it also counts how the atoms share the space.", "Our own script averages the atoms' charges, and gives any maximum of the density on a bond between two like atoms of a non-metal or metalloid to those atoms.", "Electrons between the atoms, as in an electride, count as an atom's unless the density has a maximum there."], "values": {"mean_charges_e": {"Al": 0.3, "Si": -1.51}, "charges_of_unlike_sites_e": {"Al1": 0.37, "Al2": 0.26}, "mean_basin_volumes_Å3": {"Al": 14.2, "Si": 22.5}}, "structure": {"cell": {"a": 4.833, "c": 4.624}, "sites": [["Al", "2c", "1/3", "2/3", 0], ["Al", "3g", 0.3303, 0, 0.5], ["Si", "1a", 0, 0, 0]], "relaxed_in": "r²SCAN", "starting_structure": "a calculated one from the Alexandria database"}, "ground_state": {"method": "r²SCAN", "program": "our DFT code", "energy_above_hull_meV_per_atom": 131, "magnetic_order": "none"}, "run_times": {"this_property": ["Our DFT code, r²SCAN single point with Bader charges (6 atoms, 1,100 k-points): 10 s on 4 vCPUs (AMD EPYC)."]}}